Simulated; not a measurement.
{"formula": "Hf4AlSnN2", "space_group": "P-6m2", "property": "orbital make-up of the electronic states", "method": {"name": "r²SCAN, with Löwdin's projections of the states", "program": "our DFT code", "known_error": "In our tests on 61 crystals, our DFT code and VASP agreed within 0.05 eV on a centre and 1 point on a share nine times in ten, but another choice of orbitals often changes a share by 10 to 60% of itself, and typically moves a centre by 0.1 eV, or by 0.3 for an early metal's d and 0.7 for a metal's p."}, "notes": ["Our DFT code projects the states on free atoms' orbitals, made orthogonal by Löwdin's method, and our own script averages over energy, so counts and shares are approximate.", "A shell's centre is the mean energy of the middle 80% of its filled states, over all its element's atoms, and its marks are the means around their 10% and 90% points. Its count includes its share of the bonds, so a formally empty shell has one too.", "What a shell has below the lowest energy that is counted, as in the 2s bands of N, O and F, is left out, so its count can be short.", "Energies are from the Fermi level, and states are counted down to −12 eV, or −17 for Sn 5s. A shell may have gaps between its marks, so its centre is a mean and needn't be a level. Weight in a distant band can pull a mark far out, and the centre too.", "Densities of states are of both spins, and are converged to about 5%, except beside narrow peaks and in dips. Those at the Fermi level are averaged over about 0.1 eV, so beside a steep edge they take in its tail.", "The rest of the states lies in shells that aren't named, such as most elements' outer s, or in no orbital, as between the atoms. Most metals' empty p shells aren't projected on, so their neighbours' counts and shares take in part of that weight.", "These states are calculated without spin–orbit coupling, which would split Hf 5d and Sn 5p."], "structure": {"cell": {"a": 3.212, "c": 14.4}, "sites": [["Hf", "2g", 0, 0, 0.3346], ["Hf", "2h", "1/3", "2/3", 0.1579], ["Al", "1a", 0, 0, 0], ["Sn", "1d", "1/3", "2/3", 0.5], ["N", "2i", "2/3", "1/3", 0.2453]], "relaxed_in": "r²SCAN", "starting_structure": "a calculated one from the Open Quantum Materials Database"}, "values": {"filled_shells": {"Hf 5d": {"electrons_per_atom": 2.8, "centre_eV": -3.22, "lower_mark_eV": -6.9, "upper_mark_eV": -0.6}, "Al 3p": {"electrons_per_atom": 2.2, "centre_eV": -2.82, "lower_mark_eV": -6.5, "upper_mark_eV": -1.2}, "Sn 5s": {"electrons_per_atom": 1.3, "centre_eV": -8.3, "lower_mark_eV": -11.2, "upper_mark_eV": -4.1}, "Sn 5p": {"electrons_per_atom": 2.7, "centre_eV": -4.04, "lower_mark_eV": -8.5, "upper_mark_eV": -1.6}, "N 2p": {"electrons_per_atom": 4.0, "centre_eV": -5.95, "lower_mark_eV": -7.2, "upper_mark_eV": -4.6}}, "states_at_the_fermi_level_per_eV_per_atom": 0.33, "mean_states_per_eV_per_atom_in_ranges_from_the_fermi_level": {"−1.5 to 0 eV": 0.32, "−0.3 to 0 eV": 0.33, "0 to 0.3 eV": 0.36, "0 to 1.5 eV": 0.48}, "shares_at_the_fermi_level_percent": {"Hf 5d": 77, "Sn 5p": 6, "Al 3p": 5, "N 2p": 5, "Sn 5s": 1, "the rest": 6}, "states_at_the_fermi_level_per_eV_per_atom_of_its_element": {"Hf 5d": 0.5, "Al 3p": 0.14, "Sn 5s": 0.017, "Sn 5p": 0.16, "N 2p": 0.069}}, "ground_state": {"method": "r²SCAN", "program": "our DFT code", "energy_above_hull_meV_per_atom": 69, "magnetic_order": "none"}, "notes_on_the_results": {"notes": ["Within 1.5 eV of the Fermi level the density of states, per eV and atom and averaged over about 0.1 eV, is highest (0.74) at the upper end of that range. Within 1.5 eV of the Fermi level it is lowest (0.29) at −0.60 eV."]}, "run_times": {"this_property": ["Our DFT code, r²SCAN single point with density of states (8 atoms, 507 k-points, 2,880-point k-mesh for the density of states): 76 s on 4 vCPUs (AMD EPYC)."]}}